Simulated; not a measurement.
{"formula": "BaAg2VSeS3", "space_group": "P1", "property": "phonon spectrum", "method": {"name": "harmonic phonons by finite displacements in r²SCAN", "program": "The DFT code for the forces and phonopy 4.13 for the dynamical matrices, with our own scripts for the force constants, their interpolation and the sums", "known_error": "In our tests on crystals that r²SCAN makes magnetic metals, the highest optical frequency at Γ, without any longitudinal shift, was typically 4% from the measured one and at worst 19% (12 crystals), but it gave a stable ferromagnet (hcp Co) a large imaginary mode in two programs. Those tests had phonopy's usual interpolation, and not this one, which hasn't been tested against measurement. It's least sure for the softest sound waves, which it can make too stiff or too soft, and so for the displacements, above all in layers, chains or molecules."}, "notes": ["The force constants are from frozen waves at 8 distinct wavevectors, on a superlattice that is at least 12 Å across. The softest waves were calculated again with more k-points.", "The electrons are smeared by 0.15 eV, which weakens any anomaly that comes from the Fermi surface.", "The sums over the modes are given whether or not the crystal survives to each temperature, and leave out anharmonicity, thermal expansion, the electrons' part and the spins' part.", "The k-points can move a metal's low modes far: in our tests a denser mesh raised one by half in one metal, and made a large imaginary one real in another.", "The spectrum is that of this magnetic state, and weak moments that the real metal lacks could hide an instability.", "An instability that the Fermi surface causes between the calculated wavevectors could be missed, as could a weak one to a uniform strain.", "The Debye temperature is that of a Debye spectrum with the same mean frequency, and can lie far from the usual one, which rests on the sound waves.", "Wavevectors q are in the reciprocal axes of the conventional cell.", "The remaining notes are on the crystal's structure and ground state.", "r²SCAN can give a metal moments that are too large, or that the real one lacks, and can choose the wrong order."], "caution": "Some of these results are doubtful; see the notes after them.", "values": {"has_imaginary_modes": false, "highest_frequency_cm-1": 451, "optical_frequencies_at_gamma_cm-1": [30, 50, 51, 59, 67, 75, 98, 109, 114, 118, 142, 145, 170, 186, 214, 245, 263, 268, 366, 392, 428], "frequencies_at_zone_boundary_cm-1": {"q = (1/2, 0, 1/2)": [24, 35, 44, 50, 60, 71, 71, 75, 82, 88, 95, 106, 116, 133, 155, 170, 177, 215, 236, 255, 267, 355, 408, 437], "q = (0, 1/2, 0)": [24, 35, 44, 48, 56, 70, 74, 78, 81, 89, 94, 103, 114, 136, 154, 169, 184, 209, 243, 260, 272, 361, 391, 442], "q = (1/2, 1/2, 1/2)": [24, 36, 44, 54, 59, 63, 71, 78, 83, 98, 106, 118, 122, 127, 134, 162, 180, 213, 242, 265, 268, 355, 401, 446], "q = (0, 1/2, 1/2)": [29, 37, 46, 51, 55, 62, 64, 75, 84, 90, 98, 116, 118, 138, 153, 164, 181, 206, 248, 250, 269, 349, 395, 451], "q = (1/2, 0, 0)": [29, 37, 43, 50, 56, 58, 62, 74, 87, 92, 98, 112, 125, 138, 148, 164, 180, 215, 231, 264, 273, 360, 403, 429], "q = (0, 0, 1/2)": [32, 38, 44, 45, 51, 64, 68, 75, 78, 91, 101, 105, 116, 135, 160, 172, 181, 209, 240, 261, 268, 361, 400, 438], "q = (1/2, 1/2, 0)": [32, 36, 38, 43, 48, 65, 67, 73, 79, 85, 108, 112, 117, 136, 150, 167, 187, 217, 240, 258, 262, 354, 399, 440]}, "dispersion_cm-1": {"(ζ, 0, 0)": {"ζ = 0": [0, 0, 0, 30, 50, 51, 59, 67, 75, 98, 109, 114, 118, 142, 145, 170, 186, 214, 245, 263, 268, 366, 392, 428], "ζ = 1/8*": [12, 13, 24, 32, 50, 51, 60, 67, 76, 98, 106, 114, 120, 142, 145, 169, 186, 215, 243, 262, 270, 364, 394, 428], "ζ = 1/4*": [22, 26, 37, 38, 51, 55, 64, 68, 78, 97, 100, 114, 123, 140, 146, 166, 184, 215, 239, 262, 273, 362, 397, 429], "ζ = 3/8*": [27, 35, 40, 47, 52, 58, 64, 75, 80, 95, 98, 113, 124, 138, 147, 164, 181, 215, 233, 264, 273, 360, 401, 429], "ζ = 1/2": [29, 37, 43, 50, 56, 58, 62, 74, 87, 92, 98, 112, 125, 138, 148, 164, 180, 215, 231, 264, 273, 360, 403, 429]}, "(0, ζ, 0)": {"ζ = 0": [0, 0, 0, 30, 50, 51, 59, 67, 75, 98, 109, 114, 118, 142, 145, 170, 186, 214, 245, 263, 268, 366, 392, 428], "ζ = 1/8*": [14, 16, 26, 33, 51, 53, 59, 68, 75, 97, 107, 112, 118, 141, 146, 169, 187, 215, 244, 262, 269, 364, 392, 430], "ζ = 1/4*": [24, 28, 34, 46, 55, 59, 61, 72, 76, 93, 102, 109, 116, 138, 149, 168, 187, 215, 243, 260, 271, 362, 391, 435], "ζ = 3/8*": [25, 33, 40, 49, 56, 66, 71, 75, 77, 92, 95, 105, 115, 137, 152, 168, 186, 212, 242, 260, 272, 361, 391, 440], "ζ = 1/2": [24, 35, 44, 48, 56, 70, 74, 78, 81, 89, 94, 103, 114, 136, 154, 169, 184, 209, 243, 260, 272, 361, 391, 442]}, "(0, 0, ζ)": {"ζ = 0": [0, 0, 0, 30, 50, 51, 59, 67, 75, 98, 109, 114, 118, 142, 145, 170, 186, 214, 245, 263, 268, 366, 392, 428], "ζ = 1/8*": [13, 14, 25, 36, 50, 53, 59, 68, 76, 96, 107, 113, 118, 140, 148, 171, 186, 212, 246, 262, 269, 364, 394, 430], "ζ = 1/4*": [24, 26, 34, 48, 51, 60, 64, 71, 77, 92, 103, 109, 116, 137, 152, 173, 183, 209, 246, 261, 269, 361, 397, 434], "ζ = 3/8*": [30, 35, 40, 47, 50, 63, 70, 74, 77, 92, 100, 105, 116, 136, 157, 173, 181, 208, 242, 261, 268, 361, 399, 437], "ζ = 1/2": [32, 38, 44, 45, 51, 64, 68, 75, 78, 91, 101, 105, 116, 135, 160, 172, 181, 209, 240, 261, 268, 361, 400, 438]}}, "density_of_states": {"bin_width_cm-1": 25, "percent_of_modes": [2, 13, 16, 12, 11, 6, 7, 4, 4, 4, 8, 0, 0, 0, 4, 3, 2, 4, 0]}, "mean_frequency_cm-1": 155, "mean_frequency_by_element_cm-1": {"Ag": 73, "Ba": 74, "V": 252, "Se": 128, "S": 213}, "debye_temperature_of_the_mean_frequency_K": 297, "widest_gap_cm-1": 75, "branch_groups": [{"branches": 17, "range_cm-1": [0, 189], "kinetic_energy_percent": {"Ag": 33, "S": 27, "Ba": 18, "Se": 15}}, {"branches": 1, "range_cm-1": [206, 218], "kinetic_energy_percent": {"S": 84}}, {"branches": 3, "range_cm-1": [231, 274], "kinetic_energy_percent": {"S": 65, "Ag": 13, "V": 11, "Se": 11}}, {"branches": 1, "range_cm-1": [349, 366], "kinetic_energy_percent": {"S": 62, "V": 34}}, {"branches": 1, "range_cm-1": [391, 408], "kinetic_energy_percent": {"S": 55, "V": 44}}, {"branches": 1, "range_cm-1": [428, 451], "kinetic_energy_percent": {"V": 51, "S": 49}}], "zero_point_energy_meV_per_atom": 28.8, "vibrational_free_energy_meV_per_atom": {"50 K": 27, "100 K": 21, "200 K": -5, "298 K": -42, "600 K": -197, "1000 K": -461}, "vibrational_entropy_J_per_K_mol_atoms": {"50 K": 7.9, "100 K": 17.6, "200 K": 31.2, "298 K": 40.2, "600 K": 57.0, "1000 K": 69.6}, "isochoric_heat_capacity_J_per_K_mol_atoms": {"50 K": 10.8, "100 K": 17.0, "200 K": 21.8, "298 K": 23.3, "600 K": 24.5, "1000 K": 24.8}, "isochoric_specific_heat_at_298_K_J_per_g_K": 0.322, "mean_on_site_force_constant_N_per_m": {"Ag": 55, "Ba": 51, "V": 253, "Se": 99, "S": 107}, "rms_displacement_along_one_axis_at_298_K_Å": {"Ag": 0.187, "Ba": 0.127, "V": 0.113, "Se": 0.127, "S": 0.13}, "rms_displacement_along_one_axis_at_0_K_Å": {"Ag": 0.056, "Ba": 0.044, "V": 0.047, "Se": 0.048, "S": 0.059}, "rms_displacement_by_axis_at_298_K_Å": {"Ag": {"a": 0.174, "b": 0.174, "c": 0.219}, "Ba": {"a": 0.128, "b": 0.127, "c": 0.12}, "V": {"a": 0.113, "b": 0.111, "c": 0.113}, "Se": {"a": 0.128, "b": 0.138, "c": 0.126}, "S": {"a": 0.13, "b": 0.125, "c": 0.133}}}, "structure": {"cell": {"a": 6.303, "b": 6.368, "c": 6.4, "alpha": 116.87, "beta": 111.34, "gamma": 99.94}, "sites": [["Ag", "1a", 0, 0, 0], ["Ag", "1a", 0.3729, 0.386, 0.0416], ["Ba", "1a", 0.687, 0.2033, 0.5313], ["V", "1a", 0.2071, 0.7319, 0.5695], ["Se", "1a", 0.8538, 0.3651, 0.1653], ["S", "1a", 0.1704, 0.0598, 0.5462], ["S", "1a", 0.2264, 0.7235, 0.9189], ["S", "1a", 0.5385, 0.681, 0.5382]], "relaxed_in": "r²SCAN", "starting_structure": "a calculated one from the Open Quantum Materials Database"}, "ground_state": {"method": "r²SCAN", "program": "dft", "energy_above_hull_meV_per_atom": 60, "magnetic_order": "ferromagnetic", "kind_of_order_is_decided_in_this_method": false}, "notes_on_the_results": {"notes": ["Those differ slightly, which adds to the error of any difference between the runs, and can by itself fail a check.", "For the interpolation, each force constant is shared among its pair's periodic images, with weights that fall as the seventh power of their distance, and the shares are then adjusted to meet Born and Huang's conditions of rotational invariance and zero stress. That leaves the modes at the superlattice's own wavevectors as they were calculated.", "The zone's boundary is listed only where a wave doubles the cell. The softest mode there has 86% of its kinetic energy on Ag. Ag moves furthest.", "It's calculated as a metal, without LO–TO splitting, so if the real crystal has a gap, the top of each band of modes may be too low.", "The forces are those of its calculated ferromagnetic order at 0 K.", "The dispersion's lines are in the reciprocal axes of the conventional cell, and run from Γ up to the wave that doubles the primitive cell. A point with * is interpolated, which is least sure for the lowest branches, and can make a real mode imaginary, or an imaginary one real.", "The remaining notes are on the crystal's structure and ground state.", "The magnetic order is undecided, since the lowest states are too close to rank with confidence.", "The ground state's bands, in r²SCAN, touch or overlap only slightly, and that functional can close a real gap."]}, "run_times": {"this_property": ["r²SCAN single point, 227 runs (spin-polarised): from 39 s (8 atoms, 8×8×8 k-mesh) to 5.1 min (16 atoms, 256 k-points) on 16 vCPUs, summing to 6.6 h.", "r²SCAN single point, 75 runs (16 atoms, 720 k-points, spin-polarised): 12 to 32 min each on 16 vCPUs, summing to 23 h.", "phonopy, phonon spectrum and thermal properties from given force constants (8 atoms): 2 s on 4 vCPUs (AMD EPYC).", "phonopy, phonon spectrum and thermal properties from given force constants (8 atoms): 3 s on 1 vCPU (Intel Xeon).", "phonopy, phonon density of states from given force constants (8 atoms): 1 s on 1 vCPU (Intel Xeon).", "phonopy, phonon dispersion from given force constants (8 atoms): 1 s on 1 vCPU (Intel Xeon).", "Together these used 470 vCPU-hours."]}}